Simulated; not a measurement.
{"formula": "LaSe", "space_group": "Fm-3m", "property": "surface energy and work function", "of": {"face": "(1 1 1)", "terminations": ["Se, with La at 1.75 Å beneath it as cut", "La, with Se at 1.76 Å beneath it as cut"]}, "method": {"name": "r²SCAN+rVV10 on a slab", "program": "dft", "known_error": "In our r²SCAN tests, work functions were 0.2 eV too low on average and up to 0.7 (37 faces of 16 crystals), and five elements' mean surface energies within 21% of measurement; compounds' are untested."}, "notes": ["The surface stress is rough: in our test on one face of a metal, it went from 0.8 to 1.9 N/m with the mesh and the thickness.", "The cut breaks 18.7 La–Se (3.04 Å) bonds per nm², for the two new faces together.", "The slab's two sides differ, so its energy and stress are their means, and any pair of numbers is in the order of the terminations.", "The slab is bare and stoichiometric. A learned potential (PET-OMat) chose its cut and starting positions, from which r²SCAN+rVV10 relaxed it, with its middle held. A reconstruction may have been missed, and no other thickness was tried."], "values": {"mean_surface_energy_J_per_m2": 1.38, "work_function_eV": [5.3, 3.37], "mean_tensile_surface_stress_averaged_over_directions_N_per_m": -0.1, "outer_atoms_move_out_from_slab_middle_A": [{"Se": -0.1}, {"La": -0.09}]}, "structure": {"cell": {"a": 6.08}, "sites": [["La", "4a", 0, 0, 0], ["Se", "4b", 0.5, 0.5, 0.5]], "relaxed_in": "r²SCAN+rVV10", "starting_structure": "a measured one from the Crystallography Open Database", "slab": {"atoms": 8, "thickness_A": 14.0, "surface_cell": {"a": 4.3, "b": 4.3, "gamma": 120.0}}}, "ground_state": {"method": "r²SCAN+rVV10", "program": "dft", "energy_above_hull_meV_per_atom": 0, "magnetic_order": "none"}, "notes_on_the_results": {"notes": ["Another cut of this face gives 1.27 J/m²."]}, "run_times": {"this_property": ["The learned potential PET-OMat, first guess at the structure, which DFT may not use (2 atoms): 10 s on 4 vCPUs (AMD EPYC).", "The learned potential PET-OMat, screening and relaxations of candidate slabs, 3 runs (at most 112 atoms): from 25 s (1 face) to 54 s (8 faces) on 16 vCPUs (AMD EPYC), summing to 1.8 min.", "r²SCAN+rVV10 relaxation in a fixed cell, 5 runs (cell with vacuum): from 12 s (10 atoms, 81 k-points, 4 steps) to 48 s (28 atoms, 30 k-points, 5 steps) on 16 vCPUs (AMD EPYC), summing to 2.0 min.", "r²SCAN+rVV10 single point, 7 runs: from 16 s (2 atoms, 3,211 k-points) to 65 s (4 atoms, 1,976 k-points) on 4 vCPUs (AMD EPYC), summing to 4.2 min.", "r²SCAN+rVV10 single point, 3 runs (cell with vacuum): from 18 s (14 atoms, 117 k-points) to 43 s (28 atoms, 63 k-points) on 16 vCPUs (AMD EPYC), summing to 89 s.", "Together these used 1.7 vCPU-hours.", "These runs were for 5 cuts of its faces together."]}}